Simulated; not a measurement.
{"formula": "IrPt2", "space_group": "I4/mmm", "property": "electric field gradients and quadrupole couplings", "method": {"name": "r²SCAN", "program": "dft", "known_error": "In our tests on 74 crystals, 83 quadrupole couplings of various elements lay typically 10% from the measured ones, and within 25% four times in five, though small ones can be far off."}, "notes": ["Spin–orbit coupling is left out, which can move the gradients at and beside Ir and Pt. In our tests it moved some heavy elements' by next to nothing, and Bi's in Bi₂Se₃ by over half."], "caution": "Some of these results are doubtful; see the notes after them.", "values": {"sites": null}, "structure": {"cell": {"a": 2.768, "c": 11.695}, "sites": [["Ir", "2a", 0, 0, 0], ["Pt", "4e", 0, 0, 0.337]], "relaxed_in": "r²SCAN", "starting_structure": "a calculated one from the Alexandria database"}, "ground_state": {"method": "r²SCAN", "program": "dft", "energy_above_hull_meV_per_atom": 82, "magnetic_order": "none"}, "notes_on_the_results": {"notes": ["The gradients are for atoms at rest. Vzz is the tensor's principal value of largest size, in 10²¹ V/m², and η its asymmetry. C_Q is the size of eQVzz/h, for ¹⁹¹Ir, which has spin 3/2 and Q = +816 mb (Stone, IAEA, INDC(NDS)-0833, 2021). None is given as a value, since a gradient at Ir didn't settle.", "The gradient at Ir didn't settle, since its Vzz of about +0.30 changes by 0.09 on a coarser mesh of k-points.", "Vzz at other sites: Pt +0.23.", "At another element's site that isn't called unsure, a coarser mesh of k-points may change the gradient by up to a quarter, or by 0.04 × 10²¹ V/m² where it is small."]}, "run_times": {"this_property": ["r²SCAN single point with electric field gradients (3 atoms, 24,696 k-points, 800 eV cutoff): 71 s on 16 vCPUs (Intel Xeon).", "r²SCAN single point with electric field gradients (3 atoms, 9,000 k-points, 800 eV cutoff): 89 s on 4 vCPUs (Intel Xeon).", "Together these used 25 vCPU-minutes."]}}